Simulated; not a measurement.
{"series": "the step X–H + H in a bond of the channel → bare X + H₂, in a cell of charge −1 (X is the site's own atom), at the dangling bonds in a stack of Si₄O₅N₂ on Si(001)", "what_changes": "the site", "about": "These values are gathered from the members' own records, and the series may have further members that aren't given here. A pair of members is compared in the methods that have both. The methods disagree on it if two put it in opposite orders, each by more than any stated margin, and it's otherwise too close to tell if one is within that margin. Signs are counted likewise. A percentage is null where the mean size is within the margin. Agreement between methods doesn't show that they're right.", "quantities": [{"quantity": "the barrier from the start, in eV", "methods_and_checks": ["Plane-wave PAW DFT, with waves that fade out about a cutoff of 510 eV and end at 561, the one k-point (¼, ¼, ¼) and 0.01 eV of Gaussian smearing. A learned potential proposed each route, and r²SCAN and HSE06 each relaxed its ends and its elastic band, unless a member's note says otherwise. The other hybrids are single points on HSE06's path, and the other functionals on r²SCAN's. Each member has its own lowest route, so the partner atoms can differ, as well as what the series changes. A route has a start and an end. Each is this route's own local minimum, with the reactants or the products side by side, and their lowest form can lie well under it. A site alone was relaxed once from the clean stack's structure, with no search for lower forms. Against 10 measured activation energies of H₂'s reaction with dangling bonds and of the H's loss, with zero-point terms, HSE06 was 0.35 eV off on average (16% of their size). That missed our marks, but beat predicting no change between like cases. The others' mean misses were: HISS 0.36 eV (17%), r²SCAN 0.39 eV (18%). At the Si and Ge of a channel, its barriers counted from H₂ in the gas were on average 0.33 eV too low (21%), and its energies to free an H atom 0.48 eV too high (18%). Some of the measured barriers count from H₂ dissolved in the oxide, which could move that first error by 0.1 eV (6%) either way. Those are all in Si, SiGe, SiC or SiO₂, and no other material's, passivant's or step's energy was checked."], "members": [{"member": "a dangling bond on Si, backed by three Si (a centre of the Pb family), at H119, 0.9 Å into the Si from interface 1, Si(001) under Si₄O₅N₂", "note": "In HSE06 and r²SCAN H238 starts on Si105 alone, and not midway in a bond.", "HSE06": 0.73, "HISS": 0.85, "r²SCAN": 0.64}, {"member": "a dangling bond on Si, backed by three Si (a model of the Pb1 centre), at H122, 1.0 Å into the Si from interface 2, Si(001) under Si₄O₅N₂", "note": "In HSE06 and r²SCAN H238 starts on Si4 alone, and not midway in a bond.", "HSE06": 1.41, "HISS": 1.68, "r²SCAN": 1.31}], "agreement": {"margin": 0.05, "all methods": {"on_each_member's_sign": {"agree": 2, "disagree": 0}, "on_each_pair's_order": {"agree": 1, "disagree": 0}}, "HISS against HSE06": {"on_each_member's_sign": {"agree": 2, "disagree": 0}, "on_each_pair's_order": {"agree": 1, "disagree": 0}, "mean_difference": 0.195, "mean_absolute_difference_as_percent_of_the_mean_size": 18.2, "mean_absolute_difference_in_changes_between_members_as_percent_of_their_mean_size": 22.1}, "r²SCAN against HSE06": {"on_each_member's_sign": {"agree": 2, "disagree": 0}, "on_each_pair's_order": {"agree": 1, "disagree": 0}, "mean_difference": -0.095, "mean_absolute_difference_as_percent_of_the_mean_size": 8.9, "mean_absolute_difference_in_changes_between_members_as_percent_of_their_mean_size": 1.5}}}, {"quantity": "the reverse barrier, in eV", "methods_and_checks": ["Plane-wave PAW DFT, with waves that fade out about a cutoff of 510 eV and end at 561, the one k-point (¼, ¼, ¼) and 0.01 eV of Gaussian smearing. A learned potential proposed each route, and r²SCAN and HSE06 each relaxed its ends and its elastic band, unless a member's note says otherwise. The other hybrids are single points on HSE06's path, and the other functionals on r²SCAN's. Each member has its own lowest route, so the partner atoms can differ, as well as what the series changes. A route has a start and an end. Each is this route's own local minimum, with the reactants or the products side by side, and their lowest form can lie well under it. A site alone was relaxed once from the clean stack's structure, with no search for lower forms. Against 10 measured activation energies of H₂'s reaction with dangling bonds and of the H's loss, with zero-point terms, HSE06 was 0.35 eV off on average (16% of their size). That missed our marks, but beat predicting no change between like cases. The others' mean misses were: HISS 0.36 eV (17%), r²SCAN 0.39 eV (18%). At the Si and Ge of a channel, its barriers counted from H₂ in the gas were on average 0.33 eV too low (21%), and its energies to free an H atom 0.48 eV too high (18%). Some of the measured barriers count from H₂ dissolved in the oxide, which could move that first error by 0.1 eV (6%) either way. Those are all in Si, SiGe, SiC or SiO₂, and no other material's, passivant's or step's energy was checked."], "members": [{"member": "a dangling bond on Si, backed by three Si (a centre of the Pb family), at H119, 0.9 Å into the Si from interface 1, Si(001) under Si₄O₅N₂", "note": "In HSE06 and r²SCAN H238 starts on Si105 alone, and not midway in a bond.", "HSE06": 0.28, "HISS": 0.36, "r²SCAN": 0.22}, {"member": "a dangling bond on Si, backed by three Si (a model of the Pb1 centre), at H122, 1.0 Å into the Si from interface 2, Si(001) under Si₄O₅N₂", "note": "In HSE06 and r²SCAN H238 starts on Si4 alone, and not midway in a bond.", "HSE06": 0.52, "HISS": 0.64, "r²SCAN": 0.45}], "agreement": {"margin": 0.05, "all methods": {"on_each_member's_sign": {"agree": 2, "disagree": 0}, "on_each_pair's_order": {"agree": 1, "disagree": 0}}, "HISS against HSE06": {"on_each_member's_sign": {"agree": 2, "disagree": 0}, "on_each_pair's_order": {"agree": 1, "disagree": 0}, "mean_difference": 0.1, "mean_absolute_difference_as_percent_of_the_mean_size": 25.0, "mean_absolute_difference_in_changes_between_members_as_percent_of_their_mean_size": 16.7}, "r²SCAN against HSE06": {"on_each_member's_sign": {"agree": 2, "disagree": 0}, "on_each_pair's_order": {"agree": 1, "disagree": 0}, "mean_difference": -0.065, "mean_absolute_difference_as_percent_of_the_mean_size": 16.3, "mean_absolute_difference_in_changes_between_members_as_percent_of_their_mean_size": 4.2}}}, {"quantity": "the reaction energy, in eV", "methods_and_checks": ["Plane-wave PAW DFT, with waves that fade out about a cutoff of 510 eV and end at 561, the one k-point (¼, ¼, ¼) and 0.01 eV of Gaussian smearing. A learned potential proposed each route, and r²SCAN and HSE06 each relaxed its ends and its elastic band, unless a member's note says otherwise. The other hybrids are single points on HSE06's path, and the other functionals on r²SCAN's. Each member has its own lowest route, so the partner atoms can differ, as well as what the series changes. A route has a start and an end. Each is this route's own local minimum, with the reactants or the products side by side, and their lowest form can lie well under it. A site alone was relaxed once from the clean stack's structure, with no search for lower forms. Against 10 measured activation energies of H₂'s reaction with dangling bonds and of the H's loss, with zero-point terms, HSE06 was 0.35 eV off on average (16% of their size). That missed our marks, but beat predicting no change between like cases. The others' mean misses were: HISS 0.36 eV (17%), r²SCAN 0.39 eV (18%). At the Si and Ge of a channel, its barriers counted from H₂ in the gas were on average 0.33 eV too low (21%), and its energies to free an H atom 0.48 eV too high (18%). Some of the measured barriers count from H₂ dissolved in the oxide, which could move that first error by 0.1 eV (6%) either way. Those are all in Si, SiGe, SiC or SiO₂, and no other material's, passivant's or step's energy was checked."], "members": [{"member": "a dangling bond on Si, backed by three Si (a centre of the Pb family), at H119, 0.9 Å into the Si from interface 1, Si(001) under Si₄O₅N₂", "note": "In HSE06 and r²SCAN H238 starts on Si105 alone, and not midway in a bond.", "HSE06": 0.45, "HISS": 0.49, "r²SCAN": 0.42}, {"member": "a dangling bond on Si, backed by three Si (a model of the Pb1 centre), at H122, 1.0 Å into the Si from interface 2, Si(001) under Si₄O₅N₂", "note": "In HSE06 and r²SCAN H238 starts on Si4 alone, and not midway in a bond.", "HSE06": 0.9, "HISS": 1.04, "r²SCAN": 0.85}], "agreement": {"margin": 0.05, "all methods": {"on_each_member's_sign": {"agree": 2, "disagree": 0}, "on_each_pair's_order": {"agree": 1, "disagree": 0}}, "HISS against HSE06": {"on_each_member's_sign": {"agree": 2, "disagree": 0}, "on_each_pair's_order": {"agree": 1, "disagree": 0}, "mean_difference": 0.09, "mean_absolute_difference_as_percent_of_the_mean_size": 13.3, "mean_absolute_difference_in_changes_between_members_as_percent_of_their_mean_size": 22.2}, "r²SCAN against HSE06": {"on_each_member's_sign": {"agree": 2, "disagree": 0}, "on_each_pair's_order": {"agree": 1, "disagree": 0}, "mean_difference": -0.04, "mean_absolute_difference_as_percent_of_the_mean_size": 5.9, "mean_absolute_difference_in_changes_between_members_as_percent_of_their_mean_size": 4.4}}}]}